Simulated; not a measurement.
{"formula": "ScTiGa", "space_group": "P4/nmm", "property": "relaxed structure and formation energy", "method": {"name": "r²SCAN", "program": "dft", "known_error": "On alloys and other crystals with few anions or none in our tests, it missed measured formation enthalpies by 0.05 eV per atom and volumes by 1.5% on average. Its competing phases and elements may have used any of our builds. Put on one zero, their energies agreed within 0.13 meV per atom in nine of ten, but about one magnetic run in fifty ended in another state."}, "notes": ["A learned potential took the relaxation's first steps, and DFT finished it. No distortion of lower symmetry was looked for, except any that an order of spins or orbitals brings, so the crystal may be unstable against one.", "The hull is built from a list of measured and predicted phases of these elements, in the same method. Most of those were relaxed by a learned potential and then loosely by DFT, which in a few left the potential's cell as it was.", "In our tests the cohesive energies of 22 transition metals missed by 0.4 eV per atom on average, and a compound carries its elements' errors in proportion.", "The states at the Fermi level are averaged over about 0.1 eV.", "The formation energy is relative to hcp Sc (ferromagnetic in r²SCAN, unlike the real metal; the moments lower that metal by about 40 meV per Sc atom), ω-Ti (lower in r²SCAN than its usual form) and α-Ga.", "Our list of phases has no other structure of this formula, so none was compared.", "r²SCAN can give a metal moments that are too large, or that the real one lacks, and can choose the wrong order."], "values": {"formation_energy_eV_per_atom": -0.508, "energy_above_hull_meV_per_atom": 10, "cohesive_energy_eV_per_atom": 4.36, "band_gap_eV": 0.0, "states_at_fermi_level_per_eV_per_atom": 0.6, "unenhanced_sommerfeld_coefficient_mJ_per_K2_per_mol_of_atoms": 1.41, "density_g_per_cm3": 4.71, "volume_Å3_per_atom": 19.09, "magnetic_order": "ferromagnetic", "kind_of_order_is_decided_in_this_method": true, "net_moment_μB_per_formula_unit": 0.84, "dimensions_of_bonding": 3, "is_polar": false, "nearest_neighbours_Å": {"Ti–Ga": 2.76, "Sc–Ga": 2.84}, "neighbours": {"Sc": "5 Ga (4 at 2.84 and 1 at 2.94 Å), 4 Ti at 3.24 Å and 4 Sc at 3.60 Å", "Ti": "4 Ga at 2.76 Å, 4 Ti at 2.77 Å and 4 Sc at 3.24 Å [cuboctahedron]", "Ga": "4 Ti at 2.76 Å and 5 Sc (4 at 2.84 and 1 at 2.94 Å)"}, "shortest_distances_of_other_pairs_Å": {"Ga–Ga": 3.92}, "lowest_mixture_of_other_formulas": [{"formula": "Sc4TiGa3", "space_group": "I4/mcm", "share_of_atoms": 0.667, "formation_energy_eV_per_atom": -0.604, "structure_is_from": "our own calculations"}, {"formula": "Ti3Ga", "space_group": "P6_3/mmc", "share_of_atoms": 0.333, "formation_energy_eV_per_atom": -0.346, "structure_is_from": "the Materials Project"}], "energy_above_that_mixture_meV_per_atom": 10}, "structure": {"origin_choice": 2, "cell": {"a": 3.916, "c": 7.47}, "sites": [["Sc", "2c", 0.25, 0.25, 0.3463], ["Ti", "2a", 0.75, 0.25, 0], ["Ga", "2c", 0.25, 0.25, 0.7394]], "relaxed_in": "r²SCAN", "before_relaxation": {"source": "a calculated one from the Alexandria database", "space_group": "P4/nmm", "origin_choice": 2, "cell": {"a": 3.938, "c": 7.409}, "sites": [["Sc", "2c", 0.25, 0.25, 0.3436], ["Ti", "2a", 0.75, 0.25, 0], ["Ga", "2c", 0.25, 0.25, 0.7392]]}}, "run_times": {"relaxation_and_ground_state": ["The learned potential PET-MAD, first guess at the structure, which DFT may not use (6 atoms): 9 s on 4 vCPUs (AMD EPYC).", "r²SCAN single point, 10 runs: from 5 s (6 atoms, 384 k-points, light settings) to 24 s (6 atoms, 1,024 k-points, spin-polarised) on 4 vCPUs (AMD EPYC), summing to 2.2 min.", "r²SCAN single point, 10 runs (spin-polarised): from 8 s (12 atoms, 512 k-points) to 74 s (24 atoms, 224 k-points) on 16 vCPUs (AMD EPYC), summing to 4.8 min.", "r²SCAN relaxation, 3 runs (spin-polarised): from 15 s (6 atoms, 384 k-points, 6 steps) to 75 s (24 atoms, 96 k-points, 5 steps) on 16 vCPUs (AMD EPYC), summing to 2.6 min.", "r²SCAN single point, 2 runs (spin-polarised, light settings): 23 s (12 atoms, 196 k-points) and 80 s (6 atoms, 384 k-points) on 4 vCPUs (AMD EPYC).", "r²SCAN single point with band energies (6 atoms, 1,024 k-points, bands at 175 k-points, spin-polarised): 8 s on 16 vCPUs (AMD EPYC).", "Together these used 2.3 vCPU-hours."]}}